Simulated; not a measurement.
{"formula": "InSiS3", "space_group": "C2/m", "property": "relaxed structure and formation energy", "method": {"name": "r²SCAN+rVV10", "program": "our DFT code", "known_error": "On layered crystals in our tests, it missed measured formation enthalpies by 0.08 eV per atom and volumes by 1.9% on average. Its competing phases and elements may have used one too. Put on one zero, their energies agreed within 0.13 meV per atom in nine of ten, but about one magnetic run in fifty ended in another state."}, "notes": ["The hull is built from a list of measured and predicted phases of these elements, in the same method. Most of those were relaxed by a learned potential and then loosely by DFT, which in a few left the potential's cell as it was.", "A label such as S1 counts that element's sites, in the structure's order.", "The formation energy is relative to fcc In, diamond Si and orthorhombic S₈.", "The gap in r²SCAN+rVV10 is typically 20 to 30% too narrow, by our tests."], "structure": {"cell": {"a": 11.987, "b": 3.532, "c": 10.344, "beta": 91.49}, "sites": [["In", "4i", 0.0937, 0, 0.082], ["Si", "4i", 0.3942, 0, 0.2956], ["S", "4i", 0.1464, 0, 0.5897], ["S", "4i", 0.3091, 0, 0.1141], ["S", "4i", 0.4303, 0, 0.7359]], "relaxed_in": "r²SCAN+rVV10", "before_relaxation": {"source": "a calculated one from the Alexandria database", "space_group": "C2/m", "cell": {"a": 11.841, "b": 3.549, "c": 11.86, "beta": 96.08}, "sites": [["In", "4i", 0.0696, 0, 0.1057], ["Si", "4i", 0.3673, 0, 0.2799], ["S", "4i", 0.1592, 0, 0.6151], ["S", "4i", 0.2848, 0, 0.1151], ["S", "4i", 0.452, 0, 0.7416]]}}, "values": {"formation_energy_eV_per_atom": -0.675, "energy_above_hull_meV_per_atom": 61, "cohesive_energy_eV_per_atom": 4.01, "band_gap_eV": 1.84, "gap_is_direct": false, "least_direct_gap_eV": 2.05, "density_g_per_cm3": 3.63, "volume_Å3_per_atom": 21.89, "magnetic_order": "none", "dimensions_of_bonding": 2, "is_polar": false, "nearest_neighbours_Å": {"Si–S": 2.11, "In–S": 2.59}, "neighbours": {"In": "5 S (1 at 2.59, 2 at 2.60 and 2 at 2.95 Å) and 1 In at 2.78 Å", "Si": "4 S (1 at 2.11, 1 at 2.14 and 2 at 2.19 Å) [SiS₄ tetrahedron]", "S1": "2 Si at 2.19 Å (108° apart)", "S2": "1 Si at 2.11 Å and 3 In (1 at 2.59 and 2 at 2.95 Å)", "S3": "1 Si at 2.14 Å and 2 In at 2.60 Å"}, "shortest_distances_of_other_pairs_Å": {"Si–Si": 3.53, "In–Si": 3.74}, "lowest_mixture_of_other_formulas": [{"formula": "SiS2", "space_group": "P2_1/c", "share_of_atoms": 0.6, "formation_energy_eV_per_atom": -0.753, "structure_is_from": "the Materials Project"}, {"formula": "InS", "space_group": "Pnnm", "share_of_atoms": 0.4, "formation_energy_eV_per_atom": -0.706, "structure_is_from": "the Materials Project"}], "energy_above_that_mixture_meV_per_atom": 60}, "repeats": [{"of": "relaxation and ground state", "report": ["VASP relaxed InSiS₃ again in r²SCAN+rVV10, from our DFT code's structure but with its own starting spins, with VASP's own PAW files and energies of the elements. Our DFT code's values are in brackets.", "It has space group C2/m, with a = 11.985 Å (11.987 Å), b = 3.531 Å (3.532 Å), c = 10.332 Å (10.344 Å), β = 91.55° (91.49°), and no atom shifted by more than 0.007 Å within the cell.", "Formation energy: −0.676 eV per atom (−0.675).", "Volume: 21.85 Å³ per atom (21.89).", "Gap: 1.85 eV (1.84)."], "run_times": {"this_calculation": ["The learned potential PET-OMat, finite-difference Hessian to precondition DFT's relaxation, 2 runs (10 atoms): 7 to 8 s each on 4 vCPUs (AMD EPYC)."]}}], "notes_on_the_results": {"notes": ["DFT reaches this structure both by itself and after a learned potential has taken the relaxation's first steps. No distortion of lower symmetry was looked for, except any that an order of spins or orbitals brings, so the crystal may be unstable against one.", "The strongest bonds, judged by their lengths, form layers, and the shortest contact between those is S–S at 3.60 Å.", "The crystal lies 61 meV per atom above another structure of this formula, one built by analogy with a form of InSiTe₃, in space group P-31m. That structure has a formation energy of −0.735 eV per atom and 21.9 Å³ per atom, and is listed with 10 atoms in its primitive cell. On its own mesh of k-points, that structure's gap is 1.6 eV in r²SCAN+rVV10.", "The SiS₂ in the mixture lies 7 meV per atom below a measured form, which is in space group Ibam (COD 1010272).", "No moments survive from a start with parallel spins.", "The band gap is indirect, from the zone-boundary point k = (0, 0, 0.5) to a point near k = (0.92, 0, 0.28). The least direct gap lies at a point near k = (0.93, 0, 0.24). Here k is in the reciprocal axes of the conventional cell."]}, "run_times": {"relaxation_and_ground_state": ["The learned potential PET-MAD, first guess at the structure, which DFT may not use (10 atoms): 14 s on 4 vCPUs (AMD EPYC).", "Our DFT code, r²SCAN+rVV10 single point, 2 runs (10 atoms, 48 k-points, spin-polarised): 11 to 13 s each on 4 vCPUs (AMD EPYC).", "Our DFT code, r²SCAN+rVV10 relaxation, 3 runs (10 atoms): from 5 s (60 k-points, 2 steps) to 14 s (48 k-points, 15 steps) on 16 vCPUs (AMD EPYC), summing to 28 s.", "Our DFT code, r²SCAN+rVV10 relaxation, 2 runs (10 atoms): 13 s (36 k-points, 7 steps) and 20 s (24 k-points, 10 steps) on 4 vCPUs (AMD EPYC).", "Our DFT code, r²SCAN+rVV10 single point with band energies (10 atoms, 60 k-points, bands at 105 k-points): 9 s on 16 vCPUs (AMD EPYC).", "Our DFT code, r²SCAN+rVV10 single point with band energies, 2 runs (10 atoms, 60 k-points): 6 s (bands at 44 k-points) and 9 s (bands at 22 k-points) on 4 vCPUs (AMD EPYC).", "Together these used 16 vCPU-minutes."]}}